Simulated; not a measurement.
{"formula": "ZrO2", "space_group": "P2_1/c", "property": "the elastic constants, and the bulk, shear and Young's moduli, in HSE06", "method": {"name": "small strains in HSE06, starting from the crystal as relaxed in HSE06", "program": "dft", "run_in": "HSE06", "as_run": ["The DFT code strained the relaxed crystal in HSE06. Its stresses are corrected for a coarse k-mesh by runs of r²SCAN."], "by_quantity": ["bulk modulus: HSE06, Hill's mean"], "in_general": "The crystal is relaxed in HSE06, with D3 dispersion if its ground state is in HSE06+D3 or has layers, chains or molecules, and strained slightly along each independent direction, in its magnetic order. Each cell's atoms are relaxed on a coarse k-mesh, and r²SCAN's change of stress on a fine one corrects for that, except in magnetic, correlated or nearly gapless insulators. The moduli are Hill's means at 0 K. The DFT code relaxes the crystal and each strained cell's atoms, and gives the stresses. Our own scripts combine them and fit the constants."}, "notes": ["The DFT code strained the relaxed crystal in HSE06. Its stresses are corrected for a coarse k-mesh by runs of r²SCAN."], "structure": {"cell": {"a": 5.151, "b": 5.197, "c": 5.324, "beta": 99.58}, "sites": [["Zr", "4e", 0.2246, 0.0423, 0.2907], ["O", "4e", 0.0484, 0.7434, 0.5231], ["O", "4e", 0.434, 0.1729, 0.65]], "relaxed_in": "HSE06", "starting_structure": "a measured one from the Crystallography Open Database"}, "values": {"bulk_modulus_in_HSE06_in_GPa": 208, "shear_modulus_in_HSE06_in_GPa": 96, "Young's_modulus_in_HSE06_in_GPa": 249}, "notes_on_the_results": {"notes": ["Elastic constants in GPa (atoms relaxed under strains of about 1%, x along a and y in the plane of a and b): C₁₁ = 344, C₁₂ = 177, C₁₃ = 106, C₂₂ = 390, C₂₃ = 171, C₃₃ = 289, C₄₄ = 87.0, C₅₅ = 91.7, C₆₆ = 130, C₁₅ = 45.4, C₂₅ = −6.2, C₃₅ = 2.2, C₄₆ = −10.1.", "A polycrystal, by Hill's mean: bulk modulus 208 GPa, shear modulus 95.7 GPa, Young's modulus 249 GPa, Poisson's ratio 0.30.", "Held at the hybrid's lattice and not its own, and with its atoms relaxed, r²SCAN gives a bulk modulus of 190 GPa and a shear modulus of 90.3 GPa."]}, "run_times": {"this_calculation": ["r²SCAN relaxation in a fixed cell for the elastic constants, 9 runs (12 atoms, 126 k-points): from 13 s (7 steps) to 35 s (6 steps) on 16 vCPUs, summing to 3.2 min.", "HSE06 relaxation in a fixed cell for the elastic constants, 8 runs (12 atoms, 3×3×3 k-mesh): from 32 s (4 steps) to 2.8 min (5 steps) on 16 vCPUs, summing to 10 min.", "r²SCAN single point for the elastic constants, 16 runs (12 atoms): from 3 s (3×3×3 k-mesh) to 14 s (126 k-points) on 4 vCPUs, summing to 2.0 min.", "Together these used 3.7 vCPU-hours."]}}